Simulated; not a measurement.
{"formula": "ScFeCoSi2", "space_group": "I-4m2", "property": "orbital make-up of the electronic states", "method": {"name": "r²SCAN, with Löwdin's projections of the states", "program": "our DFT code", "known_error": "In our tests on 61 crystals, our DFT code and VASP agreed within 0.05 eV on a centre and 1 point on a share nine times in ten, but another choice of orbitals often changes a share by 10 to 60% of itself, and typically moves a centre by 0.1 eV, or by 0.3 for an early metal's d and 0.7 for a metal's p."}, "notes": ["Our DFT code projects the states on free atoms' orbitals, made orthogonal by Löwdin's method, and our own script averages over energy, so counts and shares are approximate.", "A shell's centre is the mean energy of the middle 80% of its filled states, over all its element's atoms, and its marks are the means around their 10% and 90% points. Its count includes its share of the bonds, so a formally empty shell has one too.", "Energies are from the Fermi level, and states are counted down to −12 eV, or −17 for Sc 3d and Si 3p. A shell may have gaps between its marks, so its centre is a mean and needn't be a level. Weight in a distant band can pull a mark far out, and the centre too.", "Densities of states are of both spins, and are converged to about 5%, except beside narrow peaks and in dips. Those at the Fermi level are averaged over about 0.1 eV, so beside a steep edge they take in its tail.", "The rest of the states lies in shells that aren't named, such as most elements' outer s, or in no orbital, as between the atoms. Most metals' empty p shells aren't projected on, so their neighbours' counts and shares take in part of that weight.", "The d shell of Sc is wide enough to take in part of the neighbours' states, so its weight in the filled states and at the Fermi level can be too high.", "The remaining notes are on the crystal's structure and ground state.", "r²SCAN puts the magnetic metals Cr, Fe and Co too low in energy beside many of their compounds, so one that has been made can seem unstable, most of all where that element is among its competing phases."], "structure": {"cell": {"a": 3.813, "c": 9.321}, "sites": [["Sc", "2a", 0, 0, 0], ["Fe", "2c", 0, 0.5, 0.25], ["Co", "2d", 0, 0.5, 0.75], ["Si", "4e", 0, 0, 0.3713]], "relaxed_in": "r²SCAN", "starting_structure": "a calculated one from the Alexandria database"}, "values": {"filled_shells": {"Sc 3d": {"electrons_per_atom": 1.9, "centre_eV": -2.26, "lower_mark_eV": -6.7, "upper_mark_eV": -0.3}, "Fe 3d": {"electrons_per_atom": 7.1, "centre_eV": -1.64, "lower_mark_eV": -3.8, "upper_mark_eV": -0.5}, "Co 3d": {"electrons_per_atom": 8.0, "centre_eV": -1.98, "lower_mark_eV": -3.9, "upper_mark_eV": -0.7}, "Si 3p": {"electrons_per_atom": 3.1, "centre_eV": -3.72, "lower_mark_eV": -6.7, "upper_mark_eV": -1.7}}, "states_at_the_fermi_level_per_eV_per_atom": 0.43, "mean_states_per_eV_per_atom_in_ranges_from_the_fermi_level": {"−1.5 to 0 eV": 1.11, "−0.3 to 0 eV": 0.53, "0 to 0.3 eV": 0.39, "0 to 1.5 eV": 0.58}, "shares_at_the_fermi_level_percent": {"Fe 3d": 35, "Sc 3d": 23, "Co 3d": 19, "Si 3p": 11, "the rest": 11}, "states_at_the_fermi_level_per_eV_per_atom_of_its_element": {"Sc 3d": 0.49, "Fe 3d": 0.76, "Co 3d": 0.41, "Si 3p": 0.12}}, "ground_state": {"method": "r²SCAN", "program": "our DFT code", "energy_above_hull_meV_per_atom": 51, "magnetic_order": "none"}, "notes_on_the_results": {"notes": ["Within 1.5 eV of the Fermi level the density of states, per eV and atom and averaged over about 0.1 eV, is highest (1.55) at −1.25 eV. It stays above half of that from −2.83 to −0.33 eV, which reaches beyond those 1.5 eV. Within 1.5 eV of the Fermi level it is lowest (0.37) at +0.30 eV."]}, "run_times": {"this_property": ["Our DFT code, r²SCAN single point with density of states (5 atoms, 10×10×10 k-mesh, 19×19×19 k-mesh for the density of states): 51 s on 4 vCPUs (AMD EPYC)."]}}